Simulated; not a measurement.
{"formula": "Ti4Ru3Rh", "space_group": "Pmmm", "property": "electric field gradients and quadrupole couplings", "method": {"name": "r²SCAN", "program": "dft", "known_error": "In our tests on 74 crystals, 83 quadrupole couplings of various elements lay typically 10% from the measured ones, and within 25% four times in five, though small ones can be far off."}, "notes": ["The gradients are for atoms at rest. Vzz is the tensor's principal value of largest size. A coupling is the size of eQVzz/h, for the isotope's tabulated quadrupole moment Q (Stone, IAEA, INDC(NDS)-0833, 2021). A site's number counts its element's sites in the structure's order."], "caution": "Some of these results are doubtful; see the notes after them.", "structure": {"cell": {"a": 3.089, "b": 4.33, "c": 8.652}, "sites": [["Ti", "1a", 0, 0, 0], ["Ti", "1c", 0, 0, 0.5], ["Ti", "2r", 0, 0.5, 0.2464], ["Ru", "1f", 0.5, 0.5, 0], ["Ru", "2s", 0.5, 0, 0.2519], ["Rh", "1h", 0.5, 0.5, 0.5]], "relaxed_in": "r²SCAN", "starting_structure": "a calculated one from the Alexandria database"}, "values": {"sites": {"Ti1": {"Vzz_1e21_V_per_m2": 0.31, "asymmetry": 0.06, "Vzz_axis": "along a", "isotope": "49Ti", "quadrupole_coupling_size_MHz": 1.85, "highest_NQR_line_MHz": 0.396}, "Ti2": {"Vzz_1e21_V_per_m2": 1.08, "asymmetry": 0.15, "Vzz_axis": "along b", "isotope": "49Ti", "quadrupole_coupling_size_MHz": 6.43, "highest_NQR_line_MHz": 1.37}, "Ti3": {"Vzz_1e21_V_per_m2": 0.44, "asymmetry": 0.75, "Vzz_axis": "along c", "isotope": "49Ti", "quadrupole_coupling_size_MHz": 2.66, "highest_NQR_line_MHz": 0.536}, "Ru1": {"Vzz_1e21_V_per_m2": 1.07, "asymmetry": 0.82, "isotope": "101Ru", "quadrupole_coupling_size_MHz": 11.9, "highest_NQR_line_MHz": 3.25}, "Ru2": {"Vzz_1e21_V_per_m2": -1.41, "asymmetry": 0.13, "isotope": "101Ru", "quadrupole_coupling_size_MHz": 15.6, "highest_NQR_line_MHz": 4.68}, "Rh": {"Vzz_1e21_V_per_m2": 1.7, "asymmetry": 0.53}}}, "ground_state": {"method": "r²SCAN", "program": "dft", "energy_above_hull_meV_per_atom": 7, "magnetic_order": "none"}, "notes_on_the_results": {"notes": ["At Ru1, Ru2 and Rh, a coarser mesh of k-points may change the gradient by up to a quarter, or by 0.04 × 10²¹ V/m² where it is small.", "Where the asymmetry is near 1, Vzz's sign and axis say little."]}, "run_times": {"this_property": ["r²SCAN single point with electric field gradients, 2 runs (8 atoms): 11 s (1,584 k-points) and 23 s (3,328 k-points) on 16 vCPUs (AMD EPYC)."]}}